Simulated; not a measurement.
{"formula": "KAs2F7", "space_group": "P2_1/c", "property": "electric field gradients and quadrupole couplings", "method": {"name": "r²SCAN+rVV10", "program": "dft", "known_error": "In our tests on 74 crystals, 83 quadrupole couplings of various elements lay typically 10% from the measured ones, and within 25% four times in five, though small ones can be far off."}, "notes": ["The gradients are for atoms at rest. Vzz is the tensor's principal value of largest size. A coupling is the size of eQVzz/h, for the isotope's tabulated quadrupole moment Q (Stone, IAEA, INDC(NDS)-0833, 2021). A site's number counts its element's sites in the structure's order.", "The remaining notes are on the crystal's structure and ground state.", "The gap of a halide in r²SCAN+rVV10 is typically 25 to 35% too narrow, by our tests."], "caution": "Some of these results are doubtful; see the notes after them.", "structure": {"cell": {"a": 10.621, "b": 7.247, "c": 8.534, "beta": 110.52}, "sites": [["K", "4e", 0.0804, 0.1537, 0.2242], ["As", "4e", 0.2301, 0.6836, 0.1683], ["As", "4e", 0.4067, 0.1691, 0.1241], ["F", "4e", 0.064, 0.6813, 0.601], ["F", "4e", 0.1354, 0.5051, 0.214], ["F", "4e", 0.181, 0.6273, 0.9542], ["F", "4e", 0.2337, 0.2068, 0.0172], ["F", "4e", 0.3712, 0.4988, 0.2015], ["F", "4e", 0.3742, 0.117, 0.3066], ["F", "4e", 0.3852, 0.5629, 0.5541]], "relaxed_in": "r²SCAN+rVV10", "starting_structure": "a calculated one from the Materials Project"}, "values": {"sites": {"K": {"Vzz_1e21_V_per_m2": -1.34, "asymmetry": 0.99, "isotope": "39K", "quadrupole_coupling_size_MHz": 1.96, "highest_NQR_line_MHz": 1.13}, "As1": {"Vzz_1e21_V_per_m2": -23.6, "asymmetry": 0.15, "Vzz_axis": "at 46° to its shortest bond (to F)", "isotope": "75As", "quadrupole_coupling_size_MHz": 177, "highest_NQR_line_MHz": 88.9}, "As2": {"Vzz_1e21_V_per_m2": -27.6, "asymmetry": 0.06, "Vzz_axis": "at 52° to its shortest bond (to F)", "isotope": "75As", "quadrupole_coupling_size_MHz": 207, "highest_NQR_line_MHz": 104}, "F1": {"Vzz_1e21_V_per_m2": 10.2, "asymmetry": 0.13}, "F2": {"Vzz_1e21_V_per_m2": 16.2, "asymmetry": 0.16}, "F3": {"Vzz_1e21_V_per_m2": 16.5, "asymmetry": 0.19}, "F4": {"Vzz_1e21_V_per_m2": 15.6, "asymmetry": 0.14}, "F5": {"Vzz_1e21_V_per_m2": 9.87, "asymmetry": 0.34}, "F6": {"Vzz_1e21_V_per_m2": 16.1, "asymmetry": 0.04}, "F7": {"Vzz_1e21_V_per_m2": 15.3, "asymmetry": 0.11}}}, "ground_state": {"method": "r²SCAN+rVV10", "program": "dft", "energy_above_hull_meV_per_atom": 0, "magnetic_order": "none"}, "notes_on_the_results": {"notes": ["By Löwdin's projections, As1's p orbital along the axis of Vzz holds 0.78 electrons, and the two across it 0.49 each on average; As2's p orbital along the axis of Vzz holds 0.79 electrons, and the two across it 0.47 each on average. These counts move charge from anions to cations, so they compare only between sites with like neighbours, and to about 0.03 electron. In our tests such counts followed large changes of a gradient, but not always those of about 10%.", "Where the asymmetry is near 1, Vzz's sign and axis say little."]}, "run_times": {"this_property": ["r²SCAN+rVV10 single point with electric field gradients (40 atoms, 72 k-points): 26 s on 16 vCPUs (AMD EPYC).", "r²SCAN+rVV10 single point (40 atoms, 72 k-points): 37 s on 16 vCPUs (AMD EPYC).", "Together these used 17 vCPU-minutes."]}}